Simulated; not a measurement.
{"formula": "MnCo3Pt4", "space_group": "Pmma", "property": "electric field gradients and quadrupole couplings", "method": {"name": "r²SCAN", "program": "dft", "known_error": "These runs use the DFT code's usual PAW data, as the ground state did."}, "notes": ["The gradients are for atoms at rest. Vzz is the tensor's principal value of largest size. A coupling is the size of eQVzz/h, for the isotope's tabulated quadrupole moment Q (Stone, IAEA, INDC(NDS)-0833, 2021). A site's number counts its element's sites in the structure's order.", "Spin–orbit coupling is left out, which can move the gradients at and beside Pt. In our tests it moved some heavy elements' by next to nothing, and Bi's in Bi₂Se₃ by over half.", "The gradients are those of the magnetic state, whose order, uneven filling of the orbitals or slight distortion can give a site a gradient or an asymmetry that the structure's symmetry forbids. Where it makes a site's atoms differ, the largest is given. An NQR line leaves out the hyperfine field of that order, which would split it.", "The remaining notes are on the crystal's structure and ground state.", "r²SCAN puts the magnetic metals Cr, Fe and Co too low in energy beside many of their compounds, so one that has been made can seem unstable, most of all where that element is among its competing phases.", "r²SCAN can give a metal moments that are too large, or that the real one lacks, and can choose the wrong order."], "caution": "Some of these results are doubtful; see the notes after them.", "values": {"sites": {"Mn": {"Vzz_1e21_V_per_m2": -1.24, "asymmetry": 0.13, "isotope": "55Mn", "quadrupole_coupling_size_MHz": 9.92, "highest_NQR_line_MHz": 2.97}, "Co1": {"Vzz_1e21_V_per_m2": 4.77, "asymmetry": 0.89, "isotope": "59Co", "quadrupole_coupling_size_MHz": 48.5, "highest_NQR_line_MHz": 9.51}, "Co2": {"Vzz_1e21_V_per_m2": 4.75, "asymmetry": 0.31, "isotope": "59Co", "quadrupole_coupling_size_MHz": 48.3, "highest_NQR_line_MHz": 10.2}, "Co3": {"Vzz_1e21_V_per_m2": 0.17, "asymmetry": 0.64, "isotope": "59Co", "quadrupole_coupling_size_MHz": 1.72, "highest_NQR_line_MHz": 0.352}, "Pt1": {"Vzz_1e21_V_per_m2": 7.57, "asymmetry": 0.2, "Vzz_axis": "at 90° to its shortest bond (to Pt)"}, "Pt2": {"Vzz_1e21_V_per_m2": 3.01, "asymmetry": 0.41, "Vzz_axis": "at 21° to its shortest bond (to Co)"}}}, "structure": {"cell": {"a": 8.743, "b": 5.401, "c": 4.634}, "sites": [["Mn", "2a", 0, 0, 0], ["Co", "2b", 0, 0.5, 0], ["Co", "2e", 0.25, 0, 0.3491], ["Co", "2f", 0.25, 0.5, 0.3333], ["Pt", "4h", 0, 0.2535, 0.5], ["Pt", "4k", 0.25, 0.253, 0.8489]], "relaxed_in": "r²SCAN", "starting_structure": "a calculated one from the Alexandria database"}, "ground_state": {"method": "r²SCAN", "program": "dft", "energy_above_hull_meV_per_atom": 61, "magnetic_order": "ferromagnetic"}, "notes_on_the_results": {"notes": ["By Löwdin's projections in the DFT code, Pt1's d orbitals hold 9.06 electrons, and dxy + dx²−y² − (dxz + dyz)/2 − dz² is −0.06, with z along the axis of Vzz; Pt2's d orbitals hold 9.05 electrons, and dxy + dx²−y² − (dxz + dyz)/2 − dz² is −0.02, with z along the axis of Vzz. These counts move charge from anions to cations, so they compare only between sites with like neighbours, and to about 0.03 electron. A positive imbalance makes Vzz more positive, but uneven p orbitals, which aren't counted, often outweigh it.", "The gradient at Pt1 and Pt2 is what is left of large parts that cancel.", "At Mn, Co1, Co2 and Co3, a coarser mesh of k-points may change the gradient by up to a quarter, or by 0.04 × 10²¹ V/m² where it is small.", "We haven't compared a gradient at Pt1 and Pt2 with measurement, so the known error doesn't cover it.", "Where the asymmetry is near 1, Vzz's sign and axis say little."]}, "run_times": {"this_property": ["r²SCAN single point with electric field gradients (16 atoms, 900 k-points, spin-polarised): 2.4 min on 16 vCPUs (Intel Xeon).", "r²SCAN single point with electric field gradients on a coarser k-mesh as a check (16 atoms, 432 k-points, spin-polarised): 87 s on 16 vCPUs (Intel Xeon).", "r²SCAN single point (16 atoms, 448 k-points, spin-polarised): 75 s on 16 vCPUs (AMD EPYC).", "Together these used 82 vCPU-minutes."]}}